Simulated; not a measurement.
{"series": "Ions by the loss of X from CHClX2, in the gas", "what_changes": "the ligand X", "about": "These values are gathered from the members' own records, and the series may have further members that aren't given here. A pair of members is compared in the methods that have both. The methods disagree on it if two put it in opposite orders, each by more than any stated margin, and it's otherwise too close to tell if one is within that margin. Signs are counted likewise. A percentage is null where the mean size is within the margin. Agreement between methods doesn't show that they're right.", "quantities": [{"quantity": "the threshold at 0 K of dissociative attachment, with the electron on what is lost, in eV", "methods_and_checks": ["A threshold is the least energy that an electron has to bring for the parts at rest, with no barrier or resonance calculated, and a negative one means that the step gives out energy. Single points in PySCF, in a triple-zeta basis with diffuse functions (quadruple zeta for CCSD(T)), on ωB97X-D3(BJ) structures, with a shared spin–orbit shift and, unless the value is vertical, zero-point energy. A member may never have been made. Each ion has the lowest form that any start reached. Other isomers weren't searched for, and may lie lower. Thresholds of attachment aren't checked against measurements."], "members": [{"member": "e⁻ + CHF2Cl → CHFCl + F⁻ (X = F)", "ωB97M-V": 1.74, "PBE0-D3(BJ)": 1.68, "r²SCAN-D4": 1.61, "B2GP-PLYP-D3(BJ)": 1.59, "CCSD(T)": 1.7}, {"member": "e⁻ + CHClBr2 → CHClBr + Br⁻ (X = Br)", "ωB97M-V": -0.77, "PBE0-D3(BJ)": -0.81, "r²SCAN-D4": -0.95, "B2GP-PLYP-D3(BJ)": -0.76, "CCSD(T)": -0.75}, {"member": "e⁻ + CHClI2 → CHClI + I⁻ (X = I)", "ωB97M-V": -1.1, "PBE0-D3(BJ)": -1.14, "r²SCAN-D4": -1.31, "B2GP-PLYP-D3(BJ)": -1.03, "CCSD(T)": -1.08}], "agreement": {"margin": 0.05, "all methods": {"on_each_member's_sign": {"agree": 3, "disagree": 0}, "on_each_pair's_order": {"agree": 3, "disagree": 0}}, "PBE0-D3(BJ) against ωB97M-V": {"on_each_member's_sign": {"agree": 3, "disagree": 0}, "on_each_pair's_order": {"agree": 3, "disagree": 0}, "mean_difference": -0.0467, "mean_absolute_difference_as_percent_of_the_mean_size": 3.9, "mean_absolute_difference_in_changes_between_members_as_percent_of_their_mean_size": 0.7}, "r²SCAN-D4 against ωB97M-V": {"on_each_member's_sign": {"agree": 3, "disagree": 0}, "on_each_pair's_order": {"agree": 3, "disagree": 0}, "mean_difference": -0.173, "mean_absolute_difference_as_percent_of_the_mean_size": 14.4, "mean_absolute_difference_in_changes_between_members_as_percent_of_their_mean_size": 2.8}, "B2GP-PLYP-D3(BJ) against ωB97M-V": {"on_each_member's_sign": {"agree": 3, "disagree": 0}, "on_each_pair's_order": {"agree": 3, "disagree": 0}, "mean_difference": -0.0233, "mean_absolute_difference_as_percent_of_the_mean_size": 6.4, "mean_absolute_difference_in_changes_between_members_as_percent_of_their_mean_size": 7.7}, "CCSD(T) against ωB97M-V": {"on_each_member's_sign": {"agree": 3, "disagree": 0}, "on_each_pair's_order": {"agree": 3, "disagree": 0}, "mean_difference": 0.0, "mean_absolute_difference_as_percent_of_the_mean_size": 2.2, "mean_absolute_difference_in_changes_between_members_as_percent_of_their_mean_size": 2.1}}}, {"quantity": "the threshold at 0 K of dissociative ionisation, in eV", "methods_and_checks": ["A threshold is the least energy that an electron has to bring for the parts at rest, with no barrier or resonance calculated, and a negative one means that the step gives out energy. Single points in PySCF, in a triple-zeta basis with diffuse functions (quadruple zeta for CCSD(T)), on ωB97X-D3(BJ) structures, with a shared spin–orbit shift and, unless the value is vertical, zero-point energy. A member may never have been made. Each ion has the lowest form that any start reached. Other isomers weren't searched for, and may lie lower. The check that follows covers only the members that are marked as within it. On 16 measured thresholds of dissociative ionisation (of halomethanes, three hydrides and three carbonyls), ωB97M-V is off by a mean of 0.25 eV (2.1%), which passes the limit of 3% that was set beforehand, as do its trends."], "members": [{"member": "e⁻ + CHF2Cl → CHFCl⁺ + F + 2 e⁻ (X = F)", "note": "It's within the check.", "ωB97M-V": 13.4, "PBE0-D3(BJ)": 13.4, "r²SCAN-D4": 13.42, "B2GP-PLYP-D3(BJ)": 13.36, "CCSD(T)": 13.46}, {"member": "e⁻ + CHClBr2 → CHClBr⁺ + Br + 2 e⁻ (X = Br)", "note": "It's within the check.", "ωB97M-V": 10.58, "PBE0-D3(BJ)": 10.67, "r²SCAN-D4": 10.6, "B2GP-PLYP-D3(BJ)": 10.59, "CCSD(T)": 10.67}, {"member": "e⁻ + CHClI2 → CHClI⁺ + I + 2 e⁻ (X = I)", "note": "It's within the check.", "ωB97M-V": 9.81, "PBE0-D3(BJ)": 9.87, "r²SCAN-D4": 9.74, "B2GP-PLYP-D3(BJ)": 9.82, "CCSD(T)": 9.84}], "agreement": {"margin": 0.05, "all methods": {"on_each_member's_sign": {"agree": 3, "disagree": 0}, "on_each_pair's_order": {"agree": 3, "disagree": 0}}, "PBE0-D3(BJ) against ωB97M-V": {"on_each_member's_sign": {"agree": 3, "disagree": 0}, "on_each_pair's_order": {"agree": 3, "disagree": 0}, "mean_difference": 0.05, "mean_absolute_difference_as_percent_of_the_mean_size": 0.4, "mean_absolute_difference_in_changes_between_members_as_percent_of_their_mean_size": 2.5}, "r²SCAN-D4 against ωB97M-V": {"on_each_member's_sign": {"agree": 3, "disagree": 0}, "on_each_pair's_order": {"agree": 3, "disagree": 0}, "mean_difference": -0.01, "mean_absolute_difference_as_percent_of_the_mean_size": 0.3, "mean_absolute_difference_in_changes_between_members_as_percent_of_their_mean_size": 2.5}, "B2GP-PLYP-D3(BJ) against ωB97M-V": {"on_each_member's_sign": {"agree": 3, "disagree": 0}, "on_each_pair's_order": {"agree": 3, "disagree": 0}, "mean_difference": -0.00667, "mean_absolute_difference_as_percent_of_the_mean_size": 0.2, "mean_absolute_difference_in_changes_between_members_as_percent_of_their_mean_size": 1.4}, "CCSD(T) against ωB97M-V": {"on_each_member's_sign": {"agree": 3, "disagree": 0}, "on_each_pair's_order": {"agree": 3, "disagree": 0}, "mean_difference": 0.06, "mean_absolute_difference_as_percent_of_the_mean_size": 0.5, "mean_absolute_difference_in_changes_between_members_as_percent_of_their_mean_size": 1.7}}}, {"quantity": "the threshold at 0 K of dissociative attachment, with the electron on what remains, in eV", "methods_and_checks": ["A threshold is the least energy that an electron has to bring for the parts at rest, with no barrier or resonance calculated, and a negative one means that the step gives out energy. Single points in PySCF, in a triple-zeta basis with diffuse functions (quadruple zeta for CCSD(T)), on ωB97X-D3(BJ) structures, with a shared spin–orbit shift and, unless the value is vertical, zero-point energy. A member may never have been made. Each ion has the lowest form that any start reached. Other isomers weren't searched for, and may lie lower. Thresholds of attachment aren't checked against measurements."], "members": [{"member": "e⁻ + CHF2Cl → CHFCl⁻ + F (X = F)", "ωB97M-V": 3.91, "PBE0-D3(BJ)": 3.99, "r²SCAN-D4": 3.97, "B2GP-PLYP-D3(BJ)": 3.91, "CCSD(T)": 3.9}, {"member": "e⁻ + CHClBr2 → CHClBr⁻ + Br (X = Br)", "ωB97M-V": 0.93, "PBE0-D3(BJ)": 1.1, "r²SCAN-D4": 1.0, "B2GP-PLYP-D3(BJ)": 1.01, "CCSD(T)": 0.94}, {"member": "e⁻ + CHClI2 → CHClI⁻ + I (X = I)", "ωB97M-V": 0.16, "PBE0-D3(BJ)": 0.32, "r²SCAN-D4": 0.17, "B2GP-PLYP-D3(BJ)": 0.3, "CCSD(T)": 0.17}], "agreement": {"margin": 0.05, "all methods": {"on_each_member's_sign": {"agree": 3, "disagree": 0}, "on_each_pair's_order": {"agree": 3, "disagree": 0}}, "PBE0-D3(BJ) against ωB97M-V": {"on_each_member's_sign": {"agree": 3, "disagree": 0}, "on_each_pair's_order": {"agree": 3, "disagree": 0}, "mean_difference": 0.137, "mean_absolute_difference_as_percent_of_the_mean_size": 8.2, "mean_absolute_difference_in_changes_between_members_as_percent_of_their_mean_size": 2.4}, "r²SCAN-D4 against ωB97M-V": {"on_each_member's_sign": {"agree": 3, "disagree": 0}, "on_each_pair's_order": {"agree": 3, "disagree": 0}, "mean_difference": 0.0467, "mean_absolute_difference_as_percent_of_the_mean_size": 2.8, "mean_absolute_difference_in_changes_between_members_as_percent_of_their_mean_size": 1.6}, "B2GP-PLYP-D3(BJ) against ωB97M-V": {"on_each_member's_sign": {"agree": 3, "disagree": 0}, "on_each_pair's_order": {"agree": 3, "disagree": 0}, "mean_difference": 0.0733, "mean_absolute_difference_as_percent_of_the_mean_size": 4.4, "mean_absolute_difference_in_changes_between_members_as_percent_of_their_mean_size": 3.7}, "CCSD(T) against ωB97M-V": {"on_each_member's_sign": {"agree": 3, "disagree": 0}, "on_each_pair's_order": {"agree": 3, "disagree": 0}, "mean_difference": 0.00333, "mean_absolute_difference_as_percent_of_the_mean_size": 0.6, "mean_absolute_difference_in_changes_between_members_as_percent_of_their_mean_size": 0.5}}}]}